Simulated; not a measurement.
{"formula": "CaSe", "space_group": "P6_3/mmc", "property": "effective masses", "method": {"name": "r²SCAN+rVV10 without spin–orbit coupling or phonons, as the bare bands' conductivity masses, averaged over each edge's carriers at 300 K", "program": "The DFT code and BoltzTraP2 26.3.1", "known_error": "In our tests against HSE06 with spin–orbit coupling, r²SCAN's mean masses were 8% off for the electrons of 12 semiconductors and 13% off for the holes of nine, which were mostly too light."}, "notes": ["A carrier's mass is the harmonic mean over directions.", "The distance to the next band is the least at one k-point, among the states within 0.1 eV of the edge.", "Spin–orbit coupling splits a degenerate valence top, and can make the holes' density-of-states mass lighter.", "The remaining notes are on the crystal's structure and ground state.", "The gap in r²SCAN+rVV10 is typically 20 to 30% too narrow, by our tests."], "structure": {"cell": {"a": 4.111, "c": 7.138}, "sites": [["Ca", "2a", 0, 0, 0], ["Se", "2c", "1/3", "2/3", 0.25]], "relaxed_in": "r²SCAN+rVV10", "starting_structure": "a calculated one from the Alexandria database"}, "values": {"electron_mass_mₑ": 0.49, "electron_masses_by_direction_mₑ": {"in the ab plane": 0.42, "along c": 0.76}, "electron_density_of_states_mass_mₑ": 1.3, "effective_density_of_conduction_states_at_300_K_per_cm3": 3.6e+19, "conduction_bottom_at": "M", "distance_to_the_next_conduction_band_eV": 1.36, "hole_mass_mₑ": 0.66, "hole_masses_by_direction_mₑ": {"in the ab plane": 0.59, "along c": 0.86}, "hole_density_of_states_mass_mₑ": 1.0, "effective_density_of_valence_states_at_300_K_per_cm3": 2.6e+19, "valence_top_at": "Γ", "distance_to_the_next_valence_band_eV": 0.0}, "ground_state": {"method": "r²SCAN+rVV10", "program": "dft", "energy_above_hull_meV_per_atom": 79, "magnetic_order": "none"}, "notes_on_the_results": {"notes": ["Two bands meet at the valence top, to within 5 meV.", "The remaining notes are on the crystal's structure and ground state.", "The crystal lies 79 meV per atom above another structure of this formula, a measured one (COD 9008607) in space group Fm-3m."]}, "run_times": {"this_property": ["r²SCAN+rVV10 single point with band energies, 6 runs (4 atoms, 144 k-points): from 7 s (bands at 56 k-points) to 11 s (bands at 320 k-points) on 4 vCPUs (AMD EPYC), summing to 51 s.", "BoltzTraP2, band interpolation and Boltzmann transport (4 atoms, 4 bands, 393 irreducible k-points): 44 s on 4 vCPUs (AMD EPYC).", "Together these used 6.3 vCPU-minutes."]}}